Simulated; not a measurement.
{"formula": "InNpO4(OH)2", "space_group": "P-1", "property": "effective masses", "method": {"name": "r²SCAN without spin–orbit coupling or phonons, as the bare bands' conductivity masses, averaged over each edge's carriers at 300 K", "program": "Our DFT code and BoltzTraP2 26.3.1"}, "notes": ["A carrier's mass is the harmonic mean over directions.", "The distance to the next band is the least at one k-point, among the states within 0.1 eV of the edge.", "Values are capped at 50 mₑ. A heavier mass is only rough, and the interpolation's noise can make it far too light.", "In reality an actinide's 5f bands are much changed by spin–orbit coupling and by correlation, which are left out, so the figures for any edge that is made of them are only a rough guide.", "Coordinates of k are in the reciprocal axes of the conventional cell.", "The remaining notes are on the crystal's structure and ground state.", "Where empty 5f levels set the gap, that in r²SCAN can be far narrower than a hybrid functional's, and we haven't tested it against measurement.", "With spin–orbit coupling a gap in r²SCAN is usually too narrow, so it needn't be nearer the real one than the gap without."], "caution": "Some of these results are doubtful; see the notes after them.", "values": {"electron_mass_mₑ": "over 50", "electron_masses_by_direction_mₑ": {"at 15° from the normal to the bc plane": "over 50", "at 5° from b": "over 50", "normal to the ab plane": "over 50"}, "electron_density_of_states_mass_mₑ": "over 50", "conduction_bottom_at": "zone-boundary point k = (0.5, 0.5, 0.5)", "distance_to_the_next_conduction_band_eV": 0.52, "hole_mass_mₑ": 2.4, "hole_masses_by_direction_mₑ": {"at 14° from [01−1]": 1.4, "at 15° from a": 3.4, "at 18° from [1−1−1]": 4.3}, "hole_density_of_states_mass_mₑ": 2.7, "effective_density_of_valence_states_at_300_K_per_cm3": 1.1e+20, "valence_top_at": "zone-boundary point k = (0.5, 0.5, 0.5)", "distance_to_the_next_valence_band_eV": 0.46}, "structure": {"cell": {"a": 5.058, "b": 5.182, "c": 5.702, "alpha": 63.04, "beta": 67.53, "gamma": 64.31}, "sites": [["In", "1a", 0, 0, 0], ["Np", "1h", 0.5, 0.5, 0.5], ["O", "2i", 0.0783, 0.7576, 0.7574], ["O", "2i", 0.2665, 0.5828, 0.2667], ["O", "2i", 0.396, 0.1388, 0.7312], ["H", "2i", 0.1066, 0.2603, 0.2381]], "relaxed_in": "r²SCAN", "starting_structure": "a calculated one from the Alexandria database"}, "ground_state": {"method": "r²SCAN", "program": "our DFT code", "energy_above_hull_meV_per_atom": 63, "magnetic_order": "none"}, "repeats": [{"of": "a calculation of effective masses", "report": ["Carrier masses, on the structure that our DFT code relaxed, by BoltzTraP2 on VASP's bands in r²SCAN without spin–orbit coupling, whose gap is 1.34 eV. They are averaged over the carriers in all of a band edge's valleys at 300 K, with one relaxation time. Below, k is in the reciprocal axes of the conventional cell. The figures below are only a guide, and don't count as a repeat, whether they agree or not.", "Electrons, whose edge lies at the zone-boundary point k = (0.5, 0, 0): 190 mₑ at 14° from the normal to the bc plane, 230 at 5° from b and 5800 normal to the ab plane, with a harmonic mean of 300. Their band comes within 0.02 eV of that edge at the zone-boundary point k = (0.5, 0.5, 0.5), where the gap counts as direct. Their density-of-states mass, with all bands and valleys, is 60 mₑ. At the edge's own wavevector, the next band lies 0.79 eV higher. Among the states within 0.1 eV of the edge, that vertical distance falls to about 0.53 eV.", "Holes, whose edge lies at the zone-boundary point k = (0.5, 0.5, 0.5): 1.42 mₑ at 14° from [01−1], 3.37 at 14° from a and 4.31 at 15° from [1−1−1], with a harmonic mean of 2.43. Their density-of-states mass, with all bands and valleys, is 2.68 mₑ. At the edge's own wavevector, the next band lies 0.56 eV lower. Among the states within 0.1 eV of the edge, that vertical distance falls to about 0.47 eV.", "A mass over 50 mₑ is only rough, and the interpolation's noise can make it far too light.", "The interpolation failed this tool's checks on a uniform k-mesh of 448 points, so these masses are from one of 3,584, with any finer points near the band edges.", "Each run chooses its own uniform k-mesh, which here has 3,584 points, so part of any difference from another run may be the mesh's.", "In reality an actinide's 5f bands are much changed by spin–orbit coupling and by correlation, which are left out, so the figures for any edge that is made of them are only a rough guide.", "VASP's mean masses are over 50 mₑ for electrons and 2.43 for holes. These masses aren't settled, since they fail this tool's usual checks: the electrons' interpolated slopes are too far from the calculated ones."], "run_times": {"this_calculation": ["BoltzTraP2, band interpolation and Boltzmann transport (10 atoms, 3 bands, 600 irreducible k-points): 18 s on 4 vCPUs (AMD EPYC).", "BoltzTraP2, band interpolation and Boltzmann transport, 2 runs (10 atoms, 3 bands): 68 s (1,519 irreducible k-points) and 7.1 min (4,577 irreducible k-points) on 32 vCPUs."]}}], "notes_on_the_results": {"notes": ["Electrons, whose edge lies at the zone-boundary point k = (0.5, 0.5, 0.5): 190 mₑ at 15° from the normal to the bc plane, 230 at 5° from b and 6000 normal to the ab plane, with a harmonic mean of 310. Their density-of-states mass, with all bands and valleys, is 60 mₑ. At the edge's own wavevector, the next band lies 0.60 eV higher. Among the states within 0.1 eV of the edge, that vertical distance falls to about 0.52 eV.", "The gap of these bands, 1.33 eV, is well under HSE06's with spin–orbit coupling, 2.87, so their edges may be other states than the real ones, or have other shapes."], "on_the_method": {"known_error": "We have no test on bands as narrow as its electrons', whose masses depend strongly on the functional, and whose real carriers often hop as small polarons."}}, "run_times": {"this_property": ["Our DFT code, r²SCAN single point with band energies, 4 runs (10 atoms, 80 k-points): from 5 s (bands at 320 k-points) to 12 s (bands at 298 k-points) on 16 vCPUs, summing to 34 s.", "Our DFT code, r²SCAN single point with band energies, 2 runs (10 atoms, 80 k-points): 15 s (bands at 1 k-point) and 23 s (bands at 112 k-points) on 4 vCPUs (Intel Xeon).", "BoltzTraP2, band interpolation and Boltzmann transport (10 atoms, 3 bands, 600 irreducible k-points): 21 s on 4 vCPUs (AMD EPYC).", "Together these used 13 vCPU-minutes."]}}